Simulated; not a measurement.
{"formula": "Y5CSe4", "space_group": "I4/mmm", "property": "Bader charges", "method": {"name": "r²SCAN, with Bader's analysis of the density", "program": "our DFT code", "known_error": "In our tests on over 100 crystals, our DFT code's and VASP's mean charges of an element differed by 0.01 e in the median, and by about 0.3 e at most, in perchlorates, where our DFT code's match a calculation with all the electrons."}, "notes": ["Sites are numbered by element in the order of the structure's list, and are given only where an element's atoms differ by 0.05 e or more.", "A Bader charge is not an oxidation state: in a salt it's usually smaller, and in an alloy it also counts how the atoms share the space.", "Our own script averages the atoms' charges, and gives any maximum of the density on a bond between two like atoms of a non-metal or metalloid to those atoms.", "Electrons between the atoms, as in an electride, count as an atom's unless the density has a maximum there."], "values": {"mean_charges_e": {"Y": 1.73, "C": -2.32, "Se": -1.58}, "charges_of_unlike_sites_e": {"Y1": 1.8, "Y2": 1.67, "Y3": 1.74, "Se1": -1.53, "Se2": -1.63}, "mean_basin_volumes_Å3": {"Y": 15.8, "C": 24.1, "Se": 30.9}}, "structure": {"cell": {"a": 3.979, "c": 28.646}, "sites": [["Y", "2a", 0, 0, 0], ["Y", "4e", 0, 0, 0.2056], ["Y", "4e", 0, 0, 0.4178], ["C", "2b", 0, 0, 0.5], ["Se", "4e", 0, 0, 0.1004], ["Se", "4e", 0, 0, 0.3071]], "relaxed_in": "r²SCAN", "starting_structure": "a calculated one from the Alexandria database"}, "ground_state": {"method": "r²SCAN", "program": "our DFT code", "energy_above_hull_meV_per_atom": 83, "magnetic_order": "none"}, "notes_on_the_results": {"notes": ["The remaining notes are on the crystal's structure and ground state.", "Another structure of this formula, one from OQMD in space group I4/m, lies 54 meV per atom below the crystal."]}, "run_times": {"this_property": ["Our DFT code, r²SCAN single point with Bader charges (10 atoms, 400 k-points): 30 s on 4 vCPUs (Intel Xeon)."]}}